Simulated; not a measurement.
{"formula": "MgHfCuAu", "space_group": "F-43m", "property": "relaxed structure and formation energy", "method": {"name": "r²SCAN", "program": "our DFT code", "known_error": "On alloys and other crystals with few anions or none in our tests, it missed measured formation enthalpies by 0.05 eV per atom and volumes by 1.5% on average. Its competing phases and elements may have used any of our builds. Put on one zero, their energies agreed within 0.13 meV per atom in nine of ten, but about one magnetic run in fifty ended in another state."}, "notes": ["A learned potential took the relaxation's first steps, and DFT finished it. No distortion of lower symmetry was looked for, except any that an order of spins or orbitals brings, so the crystal may be unstable against one.", "The values with spin–orbit coupling rest on a further run, with no atom moved. All the others leave it out. In our tests on six compounds, our DFT code and VASP differed by 0.01 eV per atom on average in the coupling's effect on the formation energy.", "The hull is built from a list of measured and predicted phases of these elements, in the same method. Most of those were relaxed by a learned potential and then loosely by DFT, which in a few left the potential's cell as it was.", "In our tests the cohesive energies of 22 transition metals missed by 0.4 eV per atom on average, and a compound carries its elements' errors in proportion.", "The states at the Fermi level are averaged over about 0.1 eV.", "Our list of phases has no other structure of this formula, so none was compared."], "structure": {"cell": {"a": 6.49}, "sites": [["Mg", "4a", 0, 0, 0], ["Hf", "4b", 0.5, 0.5, 0.5], ["Cu", "4c", 0.25, 0.25, 0.25], ["Au", "4d", 0.75, 0.75, 0.75]], "relaxed_in": "r²SCAN", "before_relaxation": {"source": "a calculated one from the Alexandria database", "space_group": "F-43m", "cell": {"a": 6.541}, "sites": [["Mg", "4a", 0, 0, 0], ["Hf", "4b", 0.5, 0.5, 0.5], ["Cu", "4c", 0.25, 0.25, 0.25], ["Au", "4d", 0.75, 0.75, 0.75]]}}, "values": {"formation_energy_eV_per_atom": -0.375, "energy_above_hull_meV_per_atom": 33, "cohesive_energy_eV_per_atom": 4.22, "band_gap_eV": 0.0, "states_at_fermi_level_per_eV_per_atom": 0.43, "unenhanced_sommerfeld_coefficient_mJ_per_K2_per_mol_of_atoms": 1.01, "density_g_per_cm3": 11.26, "volume_Å3_per_atom": 17.08, "magnetic_order": "none", "formation_energy_with_spin_orbit_eV_per_atom": -0.398, "band_gap_with_spin_orbit_eV": 0.0, "states_at_fermi_level_with_spin_orbit_per_eV_per_atom": 0.44, "dimensions_of_bonding": 3, "is_polar": false, "nearest_neighbours_Å": {"Hf–Cu": 2.81, "Mg–Au": 2.81, "Mg–Cu": 2.81}, "neighbours": {"Mg": "4 Cu at 2.81 Å, 4 Au at 2.81 Å and 6 Hf at 3.24 Å", "Hf": "4 Cu at 2.81 Å, 4 Au at 2.81 Å and 6 Mg at 3.24 Å", "Cu": "4 Hf at 2.81 Å, 4 Mg at 2.81 Å and 6 Au at 3.24 Å", "Au": "4 Mg at 2.81 Å, 4 Hf at 2.81 Å and 6 Cu at 3.24 Å"}, "lowest_mixture_of_other_formulas": [{"formula": "Mg5Au3", "space_group": "I4/mcm", "share_of_atoms": 0.4, "formation_energy_eV_per_atom": -0.542, "structure_is_from": "Alexandria"}, {"formula": "Hf7Cu10", "space_group": "Cmce", "share_of_atoms": 0.322, "formation_energy_eV_per_atom": -0.19, "structure_is_from": "the Materials Project"}, {"formula": "HfAu", "space_group": "P4/nmm", "share_of_atoms": 0.2, "formation_energy_eV_per_atom": -0.584, "structure_is_from": "the Materials Project"}, {"formula": "Hf2Cu7", "space_group": "C2/m", "share_of_atoms": 0.078, "formation_energy_eV_per_atom": -0.168, "structure_is_by_analogy": true}], "energy_above_that_mixture_meV_per_atom": 33}, "notes_on_the_results": {"notes": ["The formation energy is relative to hcp Mg, hcp Hf, fcc Cu and fcc Au.", "No lower state came from starting with parallel or opposed spins."]}, "run_times": {"relaxation_and_ground_state": ["The learned potential PET-MAD, first guess at the structure, which DFT may not use (4 atoms): 12 s on 4 vCPUs (AMD EPYC).", "Our DFT code, r²SCAN single point, 7 runs: from 6 s (4 atoms, 8×8×8 k-mesh, light settings) to 26 s (8 atoms, 256 k-points, spin-polarised, light settings) on 4 vCPUs (AMD EPYC), summing to 87 s.", "Our DFT code, r²SCAN relaxation, 2 runs (4 atoms, 4 steps): 8 s (8×8×8 k-mesh) and 22 s (15×15×15 k-mesh) on 4 vCPUs (AMD EPYC).", "Our DFT code, r²SCAN single point with band energies (4 atoms, 9×9×9 k-mesh, bands at 108 k-points): 10 s on 4 vCPUs (AMD EPYC).", "Our DFT code, r²SCAN single point with density of states (4 atoms, 2,000 k-points): 13 s on 4 vCPUs (AMD EPYC).", "Our DFT code, r²SCAN+SOC single point with density of states (4 atoms, 2,000 k-points): 12 s on 16 vCPUs (AMD EPYC).", "Together these used 13 vCPU-minutes."]}}